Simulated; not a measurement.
{"material": "amorphous La₀.₆Zr₀.₄O₁.₇ on AlGaAs₂", "family": "amorphous insulators on silicon, germanium and other cubic channels", "design": {"channel": "AlGaAs2", "host": "La", "guest": "Zr", "share": 0.4, "nitrogen": 0}, "what": "one cell of amorphous La₀.₆Zr₀.₄O₁.₇", "formula": "La22Zr15O63", "method": "Quenched from the melt with the learned potential PET-MAD, which also gave the vibrations, and relaxed with its cell in r²SCAN (our DFT code). The gap with vibrations is from one snapshot, so its difference from the gap at rest is noisy. A gap is at Γ. It passes over one filled level for every 20 anions, and up to as many empty ones that are spread over fewer than ten atoms. The optical permittivity is from r²SCAN in VASP.", "check_against_measurements": {"summary": "This method failed its check, against internal photoemission from one group on 12 channels and photoemission from seven groups on silicon. Between channels, a change in the insulator's conduction edge over the channel's valence edge was 0.68 eV off (root mean square), where 0.5 was allowed and predicting no change gives 0.70. A change of insulator was 0.69 eV off for electrons, against 0.64, and 0.87 for holes, against 0.92. Without silica, both were about twice as far off as predicting no change. Against internal photoemission, the conduction edges of insulators other than silica lay 0.5 eV too low on silicon, on average, and 0.5 eV too high on germanium. Barriers for holes were 0.7 eV too high on average, and Al₂O₃'s and HfO₂'s on silicon 0.9 to 2.3 eV too high. Nine of the alloy channels weren't compared, SiGe among them. The channel's gap, which the barrier for electrons subtracts, is unchecked, as are the density, the permittivity and the bonds.", "properties": {}}, "caveats": ["By our own rule, a cell is partly crystallised if its cations' strongest Bragg peak is over half a perfect crystal's. Glassy ones have 0.15 to 0.4 of it, and some lie between.", "The hybrid's gaps of these glasses can miss those of real films by about 2 eV either way. Silica's is 9.9 eV against a measured 8.9 (Afanas'ev and Stesmans, 2000)."], "quench_ps": 13.8, "partly_crystallised": false, "density_g_cm3": 5.661, "optical_permittivity_zz": 4.149, "gap_ev": {"r2scan": 4.101, "hse06": 5.135, "dielectric_dependent_pbe0": 5.799, "dielectric_dependent_pbe0_with_vibrations": 5.472}, "cations": {"La": {"anions_around": 6.818, "median_bond_angstrom": 2.487}, "Zr": {"anions_around": 6.0, "median_bond_angstrom": 2.095}}, "largest_force_left_ev_angstrom": 0.048, "structure_from_learned_potential": {"lattice_angstrom": [[11.704, 0.0, 0.0], [0.0, 11.704, 0.0], [0.0, 0.0, 11.704]], "sites_fractional": [["O", 0.1458, 0.6405, 0.3054], ["Zr", 0.4448, 0.4205, 0.6903], ["O", 0.6547, 0.1481, 0.3857], ["O", 0.8978, 0.5805, 0.9534], ["La", 0.3532, 0.43, 0.9668], ["Zr", 0.8183, 0.7313, 0.8855], ["O", 0.7987, 0.2365, 0.1595], ["La", 0.4926, 0.9801, 0.3584], ["O", 0.1715, 0.5654, 0.9531], ["O", 0.1422, 0.755, 0.0926], ["La", 0.2402, 0.8103, 0.4058], ["O", 0.0439, 0.4685, 0.4222], ["O", 0.9062, 0.1377, 0.3611], ["O", 0.5103, 0.0129, 0.6813], ["O", 0.4706, 0.276, 0.0844], ["La", 0.5234, 0.1709, 0.7785], ["La", 0.3436, 0.9035, 0.6968], ["La", 0.9678, 0.8722, 0.1309], ["O", 0.1573, 0.2791, 0.3435], ["La", 0.5037, 0.7058, 0.8999], ["O", 0.6173, 0.0314, 0.183], ["O", 0.6033, 0.5131, 0.6285], ["Zr", 0.1431, 0.7975, 0.9156], ["La", 0.312, 0.9027, 0.0965], ["O", 0.7421, 0.1117, 0.7311], ["O", 0.6485, 0.853, 0.4783], ["O", 0.0196, 0.808, 0.4412], ["O", 0.8929, 0.9857, 0.5543], ["O", 0.6935, 0.8558, 0.9032], ["Zr", 0.8559, 0.5913, 0.1218], ["Zr", 0.6733, 0.8841, 0.0855], ["O", 0.0034, 0.2069, 0.8889], ["La", 0.2119, 0.1739, 0.5338], ["O", 0.9049, 0.6932, 0.2561], ["O", 0.3194, 0.7909, 0.9087], ["O", 0.1487, 0.793, 0.7448], ["O", 0.3658, 0.8552, 0.2706], ["O", 0.3124, 0.4511, 0.5854], ["O", 0.2479, 0.0822, 0.7], ["Zr", 0.9923, 0.983, 0.3982], ["La", 0.6742, 0.9111, 0.6815], ["La", 0.5223, 0.5449, 0.2524], ["La", 0.2963, 0.2524, 0.2078], ["O", 0.6259, 0.4069, 0.3862], ["O", 0.0043, 0.4891, 0.1472], ["O", 0.0714, 0.4377, 0.7374], ["Zr", 0.5001, 0.103, 0.056], ["O", 0.5737, 0.3795, 0.8272], ["La", 0.2085, 0.5931, 0.7112], ["Zr", 0.1522, 0.5838, 0.1294], ["O", 0.3968, 0.5528, 0.7957], ["O", 0.8188, 0.7663, 0.7167], ["O", 0.6308, 0.6298, 0.4027], ["O", 0.9675, 0.8178, 0.9097], ["O", 0.0154, 0.2597, 0.5732], ["O", 0.7976, 0.7507, 0.0669], ["O", 0.3952, 0.0815, 0.9252], ["Zr", 0.7677, 0.0971, 0.247], ["La", 0.6513, 0.3594, 0.0424], ["O", 0.7996, 0.3592, 0.8937], ["O", 0.5081, 0.5326, 0.0451], ["O", 0.8264, 0.464, 0.6528], ["La", 0.8281, 0.1324, 0.9128], ["O", 0.3946, 0.1529, 0.4129], ["O", 0.6383, 0.7853, 0.2279], ["Zr", 0.7211, 0.4995, 0.4923], ["O", 0.1513, 0.9593, 0.9679], ["La", 0.1997, 0.1469, 0.8803], ["Zr", 0.7407, 0.7701, 0.3633], ["O", 0.5166, 0.7815, 0.7199], ["O", 0.844, 0.3718, 0.4591], ["O", 0.6855, 0.6095, 0.8633], ["O", 0.3778, 0.0742, 0.1776], ["O", 0.0843, 0.9591, 0.254], ["Zr", 0.9983, 0.6393, 0.4038], ["O", 0.3977, 0.8885, 0.5024], ["O", 0.2903, 0.7087, 0.5792], ["La", 0.9857, 0.821, 0.6404], ["O", 0.2038, 0.2996, 0.0177], ["Zr", 0.5258, 0.268, 0.4252], ["O", 0.5234, 0.2859, 0.5942], ["O", 0.832, 0.6376, 0.462], ["O", 0.5104, 0.9009, 0.0353], ["O", 0.1392, 0.0029, 0.4858], ["O", 0.4161, 0.3697, 0.3285], ["La", 0.8292, 0.1743, 0.5567], ["La", 0.2585, 0.4842, 0.3944], ["Zr", 0.7128, 0.4665, 0.783], ["La", 0.0149, 0.4033, 0.9232], ["O", 0.8348, 0.9236, 0.3038], ["La", 0.4887, 0.6966, 0.5362], ["O", 0.0398, 0.6175, 0.5808], ["O", 0.7298, 0.4985, 0.1684], ["O", 0.2823, 0.4877, 0.1701], ["O", 0.635, 0.1626, 0.96], ["O", 0.8148, 0.001, 0.084], ["La", 0.9686, 0.3244, 0.3033], ["O", 0.3581, 0.3086, 0.7913], ["Zr", 0.9849, 0.4302, 0.5886], ["O", 0.391, 0.6257, 0.3737]]}, "structure_after_r2scan": {"lattice_angstrom": [[11.681, 0.211, 0.005], [0.211, 11.681, 0.341], [0.005, 0.341, 11.692]], "sites_fractional": [["O", 0.1278, 0.6322, 0.3042], ["Zr", 0.4518, 0.434, 0.6958], ["O", 0.648, 0.1518, 0.3852], ["O", 0.9066, 0.5868, 0.9676], ["La", 0.3555, 0.4463, 0.9661], ["Zr", 0.8422, 0.7366, 0.8868], ["O", 0.7952, 0.2509, 0.1606], ["La", 0.4851, 0.9802, 0.3618], ["O", 0.1708, 0.5924, 0.9454], ["O", 0.1624, 0.7635, 0.0947], ["La", 0.2247, 0.8103, 0.3738], ["O", 0.0562, 0.4542, 0.4593], ["O", 0.901, 0.133, 0.3533], ["O", 0.5141, 0.0227, 0.6641], ["O", 0.4747, 0.2853, 0.088], ["La", 0.5298, 0.1714, 0.7729], ["La", 0.3564, 0.9136, 0.7022], ["La", 0.004, 0.9214, 0.0828], ["O", 0.1477, 0.2687, 0.3373], ["La", 0.5299, 0.71, 0.8987], ["O", 0.616, 0.0335, 0.1883], ["O", 0.6068, 0.5195, 0.6303], ["Zr", 0.1716, 0.775, 0.9094], ["La", 0.3335, 0.9095, 0.0784], ["O", 0.7345, 0.114, 0.7298], ["O", 0.6395, 0.8439, 0.4698], ["O", 0.9349, 0.7973, 0.4545], ["O", 0.8727, 0.9901, 0.5558], ["O", 0.7024, 0.84, 0.919], ["Zr", 0.8534, 0.6078, 0.137], ["Zr", 0.6971, 0.887, 0.0935], ["O", 0.0106, 0.1979, 0.9275], ["La", 0.1837, 0.143, 0.5133], ["O", 0.8967, 0.6539, 0.291], ["O", 0.344, 0.8023, 0.9067], ["O", 0.1867, 0.776, 0.7367], ["O", 0.3781, 0.8598, 0.265], ["O", 0.3322, 0.4935, 0.5828], ["O", 0.2443, 0.0884, 0.6936], ["Zr", 0.9568, 0.9637, 0.3924], ["La", 0.6843, 0.9124, 0.6598], ["La", 0.5235, 0.5545, 0.2503], ["La", 0.2959, 0.2612, 0.2069], ["O", 0.6171, 0.4045, 0.3808], ["O", 0.004, 0.4887, 0.1511], ["O", 0.0848, 0.3979, 0.7548], ["Zr", 0.5056, 0.1129, 0.0583], ["O", 0.5799, 0.3922, 0.8335], ["La", 0.1895, 0.5767, 0.7], ["Zr", 0.1446, 0.5934, 0.1366], ["O", 0.3945, 0.5631, 0.794], ["O", 0.8362, 0.7883, 0.7197], ["O", 0.631, 0.6269, 0.4006], ["O", 0.9998, 0.8189, 0.8801], ["O", 0.0081, 0.2317, 0.5836], ["O", 0.8566, 0.7788, 0.0687], ["O", 0.4006, 0.0889, 0.9254], ["Zr", 0.76, 0.1067, 0.2456], ["La", 0.6557, 0.3716, 0.0453], ["O", 0.809, 0.3644, 0.8994], ["O", 0.509, 0.5464, 0.0413], ["O", 0.8101, 0.3953, 0.6506], ["La", 0.8262, 0.1504, 0.9048], ["O", 0.3875, 0.1513, 0.4157], ["O", 0.6786, 0.754, 0.2108], ["Zr", 0.7165, 0.4836, 0.4904], ["O", 0.165, 0.9595, 0.959], ["La", 0.2057, 0.166, 0.8705], ["Zr", 0.7573, 0.7539, 0.3716], ["O", 0.5266, 0.7842, 0.7096], ["O", 0.8436, 0.3682, 0.4441], ["O", 0.7114, 0.6154, 0.8497], ["O", 0.375, 0.0826, 0.1736], ["O", 0.0715, 0.9358, 0.2631], ["Zr", 0.0, 0.6285, 0.4476], ["O", 0.3708, 0.8659, 0.5075], ["O", 0.15, 0.6855, 0.5201], ["La", 0.0082, 0.8387, 0.6464], ["O", 0.2056, 0.3156, 0.0148], ["Zr", 0.5166, 0.2683, 0.4283], ["O", 0.5261, 0.2967, 0.5944], ["O", 0.8227, 0.6136, 0.4888], ["O", 0.531, 0.9112, 0.04], ["O", 0.1069, 0.964, 0.4931], ["O", 0.4078, 0.3728, 0.3293], ["La", 0.8141, 0.1791, 0.5509], ["La", 0.2572, 0.4898, 0.3973], ["Zr", 0.7185, 0.468, 0.7783], ["La", 0.0154, 0.4006, 0.9473], ["O", 0.8116, 0.9269, 0.2947], ["La", 0.4938, 0.6968, 0.5305], ["O", 0.9945, 0.5799, 0.6312], ["O", 0.7267, 0.5079, 0.1631], ["O", 0.2801, 0.4977, 0.1675], ["O", 0.6344, 0.1736, 0.9576], ["O", 0.8181, 0.0206, 0.0763], ["La", 0.9612, 0.3309, 0.2994], ["O", 0.365, 0.3201, 0.7932], ["Zr", 0.9824, 0.402, 0.6135], ["O", 0.3842, 0.6339, 0.3755]]}, "run_times": ["r²SCAN and HSE06 on the channel's crystal in our DFT code (8 atoms): 41 s on 16 vCPUs (AMD EPYC).", "melt, quench and vibrations of the glass with PET-MAD, 6 runs (100 atoms): 2,197 to 2,716 s each on 4 vCPUs (AMD EPYC).", "r²SCAN relaxation of the glass in our DFT code, 6 runs (100 atoms): 167 to 1,066 s each on 16 vCPUs (AMD EPYC, Intel Xeon).", "levels of the glass in our DFT code, once with HSE06 and twice with dielectric-dependent PBE0, 6 runs (100 atoms): 274 to 711 s each on 16 vCPUs (AMD EPYC, Intel Xeon).", "melt and quench of the insulator on the channel with PET-MAD, 10 runs (216 atoms): 861 to 2,227 s each on 16 vCPUs (AMD EPYC, Intel Xeon).", "r²SCAN relaxation of the stack in our DFT code, 10 runs (216 atoms): 243 to 708 s each on 16 vCPUs (Intel Xeon)."]}